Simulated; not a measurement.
{"formula": "Cu2Zn3Al", "space_group": "Fddd", "property": "Bader charges", "method": {"name": "r²SCAN, with Bader's analysis of the density", "program": "our DFT code", "known_error": "In our tests on over 100 crystals, our DFT code's and VASP's mean charges of an element differed by 0.01 e in the median, and by about 0.3 e at most, in perchlorates, where our DFT code's match a calculation with all the electrons."}, "notes": ["A Bader charge is not an oxidation state: in a salt it's usually smaller, and in an alloy it also counts how the atoms share the space.", "Our own script averages the atoms' charges, and gives any maximum of the density on a bond between two like atoms of a non-metal or metalloid to those atoms.", "Electrons between the atoms, as in an electride, count as an atom's unless the density has a maximum there."], "values": {"mean_charges_e": {"Cu": -0.48, "Zn": -0.09, "Al": 1.25}, "mean_basin_volumes_Å3": {"Cu": 14.3, "Zn": 13.6, "Al": 9.2}}, "structure": {"origin_choice": 2, "cell": {"a": 5.334, "b": 7.492, "c": 15.702}, "sites": [["Cu", "16g", 0.125, 0.125, 0.4586], ["Zn", "8a", 0.125, 0.125, 0.125], ["Zn", "16g", 0.125, 0.125, 0.2913], ["Al", "8b", 0.125, 0.125, 0.625]], "relaxed_in": "r²SCAN", "starting_structure": "a calculated one from the Alexandria database"}, "ground_state": {"method": "r²SCAN", "program": "our DFT code", "energy_above_hull_meV_per_atom": 73, "magnetic_order": "none"}, "run_times": {"this_property": ["Our DFT code, r²SCAN single point with Bader charges (12 atoms, 720 k-points): 14 s on 16 vCPUs (AMD EPYC)."]}}